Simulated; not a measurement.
{"formula": "CuGeAsS", "space_group": "R3m", "property": "point defect", "of": {"defect": "Cu on Ge's site"}, "method": {"name": "r²SCAN supercell at one k-point, searched from several starting structures in PBEsol, corrected for its size, and set against HSE06's band edges", "program": "VASP 6.6.1, with our DFT code for the band edges and the permittivity, and pydefect 0.10.1 for the correction", "known_error": "This sort of defect wasn't checked systematically, but donors' levels deeper than 0.1 eV were 0.4 eV from measured ones on average, and anion vacancies' 0.6 eV; formation energies were 0.5 eV off for Schottky and Frenkel pairs, nearly all in halides, and a like calculation of neutral oxygen vacancies was 0.8 eV off; those tests had no host whose gap r²SCAN closes."}, "notes": ["The remaining notes are on the crystal's structure and ground state.", "r²SCAN puts Cu's and Ag's filled d levels too high, so such a compound's gap is typically 0.6 to 1.1 eV too narrow, and can close."], "caution": "Some of these results are doubtful; see the notes after them.", "values": {"host_band_gap_eV": 0.39, "stable_charges": [0, -1, -2], "further_charges_may_be_stable": true, "transition_levels": [{"charges": "0/-1", "above_valence_band_eV": 0.07, "below_conduction_band_eV": 0.32, "kind": "shallow acceptor"}, {"charges": "-1/-2", "above_valence_band_eV": 0.2, "below_conduction_band_eV": 0.19}], "formation_energy_with_fermi_level_at_valence_band_top_eV": {"0": 1.51, "-1": 1.58, "-2": 1.78}, "formation_energy_with_fermi_level_in_mid_gap_eV": 1.39, "growth_for_these_energies": {"favours_the_defect": "most", "chemical_potentials_from_elements_at_0_K_eV": {"Cu": 0.0, "Ge": -0.25}, "in_equilibrium_with": ["elemental Cu", "solid Cu₃GeS₄ from Alexandria", "solid CuAs₁₀ (structure by analogy)"]}, "opposite_growth": {"chemical_potentials_from_elements_at_0_K_eV": {"Cu": -0.28, "Ge": 0.0}, "in_equilibrium_with": ["solid GeAs from the Materials Project", "solid Cu₅Ge₂S₇ (structure by analogy)"], "adds_to_formation_energy_eV": 0.53}, "unpaired_electrons": {"-1": 0, "-2": 1}}, "structure": {"cell": {"a": 3.843, "c": 18.811}, "sites": [["Cu", "3a", 0, 0, 0], ["Ge", "3a", 0, 0, 0.4823], ["As", "3a", 0, 0, 0.8728], ["S", "3a", 0, 0, 0.3642]], "relaxed_in": "r²SCAN", "starting_structure": "a calculated one from the Alexandria database"}, "ground_state": {"method": "r²SCAN", "program": "our DFT code", "energy_above_hull_meV_per_atom": 0, "magnetic_order": "none"}, "notes_on_the_results": {"notes": ["Charges from −1 to −3 were calculated, in a supercell of 48 atoms whose images lie 10.2 Å apart. There, at one mean-value k-point, away from Γ, VASP relaxed seven defect structures with PBEsol, and then, with r²SCAN, the best at each charge that the defect held. A relaxation stops, often at its first step in the second functional, once it is predicted to gain under 4 meV more in the first or 8 meV in the second, and that gain is counted. One that runs out of steps may have up to 50 meV left. The size correction (after Kumagai and Oba) uses a static permittivity of 11.7 to 11.8 by axis, from our DFT code's perturbation theory with r²SCAN. That functional gives this crystal next to no gap, so the permittivity is a rough one, from a coarse k-mesh that avoids the points of high symmetry, and with the response to a field in HSE06.", "Aligned by the mean electrostatic potential, HSE06's valence-band top lies 0.51 eV below r²SCAN's, and its conduction-band bottom 0.10 eV below r²SCAN's, whose bands overlap by 0.02 eV with the supercell's settings. Since its bands meet or nearly do, r²SCAN's edges needn't be the same states as HSE06's, so whatever rests on them is rough. Unless it is said below, a deep level stays put while those edges move, so its depth changes by that edge's shift.", "The level (0/−1) is shallow: no supercell had that charge, and a hydrogen-like model with a calculated band mass of 0.77 free-electron masses binds it by roughly 0.075 eV. At a charge of −1 and −2 the hole has a wide orbital made of the band's own states, so that hole's energy is counted from the valence-band top, and moves with it from r²SCAN to HSE06.", "At a charge of −2, with one unpaired electron and 49% of the atoms' spin on five Cu, one S and one As, it has 1 S at 2.21 Å and 3 As at 2.37 Å, where Ge had 1 S at 2.22 Å and 3 As at 2.47 Å. At a charge of −1, it has 1 S at 2.19 Å and 3 As at 2.36 to 2.39 Å, where Ge had 1 S at 2.22 Å and 3 As at 2.47 Å.", "The following capture's numbers are only for information, and aren't settled, since a carrier has a wide orbital, which so small a cell confines. At a charge of −2 the defect can capture a hole from the valence-band top, which frees 0.20 eV. The atoms then move, by 0.8 amu^½ Å in mass-weighted distance, and give 0.03 eV to phonons, so the emission peaks at 0.16 eV. They relax too little within the cell for the phonons' energy to be told from noise, but by a classical estimate the band is 0.10 eV wide at half its height at 300 K. As it came, that energy is 25 meV, for a Huang–Rhys factor of 1.3, which is only for information. The two states' parabolas cross 0.21 eV up, which is the classical barrier to capture without light. Any error in HSE06's gap passes into these energies.", "Where Cu has a partly filled d or f shell, its levels are less sure, since r²SCAN misplaces such a shell. No run was made at a charge of 0, so a deeper state there isn't ruled out. No run was made at a positive charge, since the search stops where PBEsol shows no level of the defect's own for more holes, so such a state isn't ruled out. That near the conduction-band bottom, and at so high a charge, (−1/−2) may not lie in the gap at all, given the error of the correction for the cell's size.", "The closed shell at a charge of −3 didn't come out stable, but may be, since in r²SCAN the size correction and the valence-band top's move to HSE06's come to over two thirds of its level's height.", "With the Fermi level at the valence-band top, the formation energy is 2.32 eV at a charge of −3. By these runs that charge is never stable, and in a larger cell the defect may not keep it.", "With so narrow a gap in r²SCAN the bands are far from parabolic, so the band mass is rough, and so is a shallow level's depth. Only the nearest neighbours are listed, so longer bonds may be left out."]}, "run_times": {"this_property": ["Our DFT code, r²SCAN single point, 2 runs (4 atoms): 3 s (108 k-points) and 12 s (2,916 k-points) on 4 vCPUs (AMD EPYC).", "Our DFT code, HSE06 single point with band energies, 3 runs (4 atoms, 196 k-points): from 29 s to 47 s (both of those: bands at 3 k-points) on 16 vCPUs (AMD EPYC), summing to 1.9 min.", "Our DFT code, HSE06 single point (4 atoms, 196 k-points): 29 s on 16 vCPUs (AMD EPYC).", "Our DFT code, r²SCAN single point with band energies (4 atoms, 256 k-points, bands at 4 k-points): 7 s on 4 vCPUs (AMD EPYC).", "Our DFT code, r²SCAN DFPT permittivity and Born charges with their ground state, stopped by an error (4 atoms, 108 k-points): 5 s on 16 vCPUs (AMD EPYC).", "Our DFT code, HSE06 DFPT permittivity and Born charges with their ground state (4 atoms, 108 k-points): 8.4 min on 16 vCPUs (AMD EPYC).", "Our DFT code, r²SCAN DFPT Γ-point phonons with their ground state (4 atoms, 108 k-points): 3.8 min on 4 vCPUs (AMD EPYC).", "pydefect, finite-size charge corrections, 12 runs: 1 to 3 s each on 4 vCPUs, summing to 21 s.", "Its runs, timed or not, include those on the perfect crystal, and any on an element, but not those behind its hull of competing phases."]}}